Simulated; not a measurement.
{"material": "Ir(001) on AlF₃(11−20) (rhombohedral trifluoride structure)", "family": "metal films on oxides and halides", "design": {"metal": "Ir(001)", "substrate": "AlF3(11-20)"}, "interface": "Ir(001) on AlF₃(11−20) (rhombohedral trifluoride structure)", "metal_structure": "fcc", "model": "A clean film on a clean face, at 0 K. It is strained to a common cell with at least six of its atoms to a layer, and never to a smaller one or a multiple of that, even where the two lattices match, so it usually meets the face at many different sites. The work of adhesion is the work to part them, or twice the metal's surface energy if that is less. The contact angle follows from it by the Young–Dupré equation.", "method": "r²SCAN+rVV10 with PAW at 450 eV, in the DFT code. The learned potential PET-MAD searched for the face's reconstruction and the film's placing, and DFT relaxed the lowest that it found, with the ceramic's lower half held and the film's outer layers rigid. There is no dipole correction. Each material's crystal and surface energy, and an insulator's band edges, were calculated once beforehand, and aren't among this design's timed runs.", "check_against_measurements": {"summary": "The work of adhesion was compared with published wetting, mostly read at second hand (Harding 1970, Ogino 1973, Li 1992, Gladkikh 2015, and others). Nearly all is of liquid drops, whose works were divided by 0.78, the median ratio of the liquids' measured tensions to the calculated surface energies. On 46 pairs, changes were 0.73 J/m² off, against 0.84 for predicting none, but changes of substrate alone were no better than predicting none, and Fe, Co and Ni on silica came out about 1 J/m² too low. So the least change is supported only for a change of metal. A single contact angle, fitted to all pairs, does better, at 0.60. Pairs that reacted in the laboratory were left out, though some are allowed here, such as Ti on MgO. The angle was not scored, and the height and the barrier are unchecked. Three pairs that were found later, on Y₂O₃ and BaTiO₃, were missed by 0.4 to 0.6 J/m², and leave those figures nearly as they are. Only 16 of the listed crystals were compared, so the rest are unchecked, as are films of Sb, Bi and compounds.", "properties": {"work of adhesion": {"bar": "missed, with an error in a change of 0.73 J/m² where at most 0.45 was allowed, and 73% of signs right where 80% were needed", "least_change_taken_as_resolved": "0.8 J/m²"}}, "failed": {"a work of adhesion's change between two substrates": "an error in a change of 0.68 J/m², against a bar of 0.45 and 0.60 for predicting no change"}}, "work_of_adhesion_J_per_m2": 0.41, "work_to_part_J_per_m2": 0.41, "work_to_part_before_sides_relax_J_per_m2": 0.83, "work_to_part_by_PET_MAD_J_per_m2": 0.04, "given_back_as_sides_relax_J_per_m2": {"film": 0.05, "ceramic": 0.37}, "contact_angle_degrees": 152, "metal_surface_energy_J_per_m2": 3.55, "ceramic_surface_energy_mean_of_both_faces_J_per_m2": 1.27, "first_layer_above_highest_ceramic_atom_angstrom": 2.1, "first_layer_to_nearest_ceramic_atom": {"Ir–F": {"least_angstrom": 2.2, "mean_angstrom": 2.6, "film_atoms": 9, "film_atoms_near_the_least": 4, "near_means_within_angstrom": 0.35}, "Ir–Al": {"least_angstrom": 3.26, "mean_angstrom": 3.46, "film_atoms": 9, "film_atoms_near_the_least": 8, "near_means_within_angstrom": 0.35}}, "in_the_top_angstrom_of_a_cell_of_the_bare_face": "3 F", "area_angstrom2": 69.3, "film_principal_strains": [0.0238, 0.0225], "angle_as_laid_between_film_shortest_in_plane_bond_and_face_shortest_repeat_degrees": 33.7, "k_mesh": [3, 3, 1], "electron_barrier_with_HSE06_edges_eV": 3.51, "ceramic_HSE06_gap_on_its_mesh_eV": 10.71, "barrier_range_over_the_middle_atoms_eV": 0.37, "barrier_definition": "The bulk's HSE06 conduction edge, lined up on the electrostatic potential at the slab's middle atoms, less the slab's r²SCAN+rVV10 Fermi level. The range is the span of those atoms' line-ups. That span is between single sites of a thin, relaxed slab, and isn't the mean's error. In 173 test designs the innermost atoms alone moved the mean by at most about 0.25 eV.", "bulk_HSE06_and_r2SCAN_edges_seconds_on_16_CPUs": 45, "crystals": ["AlF₃ is indexed in R-3c, with a = 4.802 Å, c = 12.491 Å, as DFT relaxed it. It started from the Crystallography Open Database's entry 1000467, which PET-MAD relaxed first."], "structure_relaxed_by_PET_MAD": {"cell_angstrom": [[-6.65, 4.994, 0.0], [-7.217, -4.994, 0.0], [0.0, 0.0, 29.007]], "elements": ["F", "F", "F", "F", "F", "F", "Al", "Al", "Al", "Al", "F", "F", "F", "F", "F", "F", "F", "F", "F", "F", "F", "F", "Al", "Al", "Al", "Al", "F", "F", "F", "F", "F", "F", "F", "F", "F", "F", "F", "F", "Al", "Al", "Al", "Al", "F", "F", "F", "F", "F", "F", "F", "F", "F", "F", "F", "F", "Al", "Al", "Al", "Al", "F", "F", "F", "F", "F", "F", "Ir", "Ir", "Ir", "Ir", "Ir", "Ir", "Ir", "Ir", "Ir", "Ir", "Ir", "Ir", "Ir", "Ir", "Ir", "Ir", "Ir", "Ir", "Ir", "Ir", "Ir", "Ir", "Ir", "Ir", "Ir", "Ir", "Ir", "Ir", "Ir", "Ir", "Ir", "Ir", "Ir", "Ir", "Ir", "Ir"], "positions_angstrom": [[-3.936, 0.872, 5.5], [-10.87, 0.872, 5.5], [-6.182, 4.122, 5.5], [-6.466, -0.872, 5.5], [-1.734, 0.0, 6.392], [-8.668, 0.0, 6.392], [-6.637, 4.937, 6.85], [-6.921, -0.057, 6.85], [-3.481, 0.057, 6.85], [-10.415, 0.057, 6.85], [-5.201, -0.0, 7.476], [-12.135, -0.0, 7.476], [-7.426, -3.464, 7.646], [-7.142, 1.531, 7.646], [-10.193, -1.53, 7.646], [-3.259, -1.53, 7.646], [-7.367, -1.031, 8.249], [-7.084, 3.963, 8.249], [-3.035, 1.031, 8.248], [-9.968, 1.031, 8.248], [-5.059, 2.497, 8.707], [-5.343, -2.497, 8.707], [-10.549, -2.469, 9.167], [-3.616, -2.469, 9.167], [-7.069, -2.525, 9.167], [-6.786, 2.47, 9.167], [-8.809, -2.497, 9.636], [-8.526, 2.497, 9.636], [-6.526, 0.996, 10.129], [-6.81, -3.998, 10.129], [-10.808, -0.996, 10.129], [-3.874, -0.996, 10.129], [-3.714, 1.54, 10.666], [-10.648, 1.543, 10.667], [-6.405, 3.453, 10.666], [-6.689, -1.54, 10.664], [-1.736, -0.009, 11.121], [-8.662, 0.016, 11.123], [-6.642, 4.971, 11.553], [-6.923, -0.029, 11.563], [-3.475, 0.028, 11.562], [-10.407, 0.027, 11.552], [-5.198, -0.003, 12.054], [-12.133, -0.0, 12.048], [-7.53, -3.515, 12.486], [-7.216, 1.462, 12.533], [-10.081, -1.473, 12.488], [-3.172, -1.462, 12.531], [-7.283, -0.957, 13.14], [-7.008, 4.066, 13.13], [-3.113, 0.956, 13.135], [-10.042, 0.932, 13.127], [-5.048, 2.506, 13.278], [-5.343, -2.497, 13.29], [-10.539, -2.431, 13.875], [-3.613, -2.481, 13.886], [-7.071, -2.565, 13.88], [-6.775, 2.486, 13.882], [-8.807, -2.497, 14.403], [-8.519, 2.489, 14.394], [-10.997, -1.543, 15.209], [-4.106, -1.768, 15.307], [-6.268, 1.796, 15.311], [-6.625, -3.495, 15.187], [-9.334, 1.254, 17.911], [-11.584, 2.919, 17.888], [-13.254, 0.678, 17.88], [-14.927, -1.51, 17.914], [-13.804, 4.564, 17.904], [-15.452, 2.366, 17.92], [-17.097, 0.164, 17.907], [-11.003, -0.943, 17.874], [-19.319, 1.802, 17.884], [-7.404, 1.536, 19.698], [-9.639, 3.195, 19.702], [-11.296, 0.97, 19.684], [-12.962, -1.231, 19.683], [-11.846, 4.865, 19.69], [-13.49, 2.64, 19.694], [-15.174, 0.429, 19.71], [-15.735, 4.304, 19.707], [-17.418, 2.093, 19.693], [-9.355, 1.257, 21.59], [-11.572, 2.922, 21.59], [-13.239, 0.702, 21.59], [-14.906, -1.518, 21.59], [-13.788, 4.586, 21.59], [-15.455, 2.367, 21.59], [-17.122, 0.147, 21.59], [-11.022, -0.963, 21.59], [-19.339, 1.812, 21.59], [-7.413, 1.534, 23.507], [-9.63, 3.199, 23.507], [-11.297, 0.979, 23.507], [-12.964, -1.24, 23.507], [-11.847, 4.864, 23.507], [-13.514, 2.644, 23.507], [-15.18, 0.424, 23.507], [-15.73, 4.309, 23.507], [-17.397, 2.089, 23.507]]}, "structure_relaxed_by_DFT": {"cell_angstrom": [[-6.65, 4.994, 0.0], [-7.217, -4.994, 0.0], [0.0, 0.0, 29.007]], "elements": ["F", "F", "F", "F", "F", "F", "Al", "Al", "Al", "Al", "F", "F", "F", "F", "F", "F", "F", "F", "F", "F", "F", "F", "Al", "Al", "Al", "Al", "F", "F", "F", "F", "F", "F", "F", "F", "F", "F", "F", "F", "Al", "Al", "Al", "Al", "F", "F", "F", "F", "F", "F", "F", "F", "F", "F", "F", "F", "Al", "Al", "Al", "Al", "F", "F", "F", "F", "F", "F", "Ir", "Ir", "Ir", "Ir", "Ir", "Ir", "Ir", "Ir", "Ir", "Ir", "Ir", "Ir", "Ir", "Ir", "Ir", "Ir", "Ir", "Ir", "Ir", "Ir", "Ir", "Ir", "Ir", "Ir", "Ir", "Ir", "Ir", "Ir", "Ir", "Ir", "Ir", "Ir", "Ir", "Ir", "Ir", "Ir"], "positions_angstrom": [[-3.936, 0.872, 5.5], [-10.87, 0.872, 5.5], [-6.182, 4.122, 5.5], [-6.466, -0.872, 5.5], [-1.734, 0.0, 6.392], [-8.668, 0.0, 6.392], [-6.637, 4.937, 6.85], [-6.921, -0.057, 6.85], [-3.481, 0.057, 6.85], [-10.415, 0.057, 6.85], [-5.201, -0.0, 7.476], [-12.135, -0.0, 7.476], [-7.426, -3.464, 7.646], [-7.142, 1.531, 7.646], [-10.193, -1.53, 7.646], [-3.259, -1.53, 7.646], [-7.367, -1.031, 8.249], [-7.084, 3.963, 8.249], [-3.035, 1.031, 8.248], [-9.968, 1.031, 8.248], [-5.059, 2.497, 8.707], [-5.343, -2.497, 8.707], [-10.549, -2.469, 9.167], [-3.616, -2.469, 9.167], [-7.069, -2.525, 9.167], [-6.786, 2.47, 9.167], [-8.809, -2.497, 9.636], [-8.526, 2.497, 9.636], [-6.526, 0.996, 10.129], [-6.81, -3.998, 10.129], [-10.808, -0.996, 10.129], [-3.874, -0.996, 10.129], [-3.711, 1.499, 10.627], [-10.667, 1.532, 10.625], [-6.397, 3.48, 10.628], [-6.689, -1.513, 10.628], [-1.728, -0.015, 11.149], [-8.668, 0.038, 11.118], [-6.639, 4.968, 11.597], [-6.932, -0.024, 11.584], [-3.473, -0.003, 11.596], [-10.401, 0.067, 11.592], [-5.205, -0.004, 12.05], [-12.126, -0.006, 12.05], [-7.445, -3.467, 12.462], [-7.189, 1.504, 12.463], [-10.089, -1.489, 12.416], [-3.229, -1.511, 12.518], [-7.306, -1.006, 13.08], [-6.977, 3.974, 13.091], [-3.102, 1.023, 13.057], [-10.095, 1.046, 13.104], [-5.04, 2.488, 13.51], [-5.337, -2.395, 13.693], [-10.522, -2.392, 13.849], [-3.583, -2.376, 14.09], [-7.081, -2.567, 13.964], [-6.777, 2.387, 13.944], [-8.825, -2.512, 14.358], [-8.484, 2.47, 14.368], [-10.824, -0.983, 14.782], [-3.699, -0.823, 14.866], [-6.432, 0.97, 14.856], [-6.838, -4.063, 14.794], [-9.547, 1.199, 16.968], [-11.738, 2.784, 16.977], [-13.387, 0.594, 16.967], [-14.983, -1.584, 17.001], [-13.958, 4.377, 16.95], [-15.591, 2.287, 17.032], [-17.206, 0.16, 16.919], [-11.155, -1.03, 16.96], [-19.437, 1.81, 16.936], [-7.549, 1.427, 18.702], [-9.77, 3.132, 18.718], [-11.434, 0.885, 18.781], [-13.081, -1.32, 18.767], [-11.985, 4.783, 18.72], [-13.638, 2.564, 18.789], [-15.326, 0.34, 18.784], [-15.874, 4.242, 18.772], [-17.559, 1.971, 18.759], [-9.492, 1.174, 20.653], [-11.708, 2.839, 20.653], [-13.376, 0.619, 20.653], [-15.042, -1.601, 20.653], [-13.925, 4.503, 20.653], [-15.592, 2.284, 20.653], [-17.259, 0.064, 20.653], [-11.159, -1.046, 20.653], [-19.476, 1.729, 20.653], [-7.55, 1.451, 22.57], [-9.767, 3.116, 22.57], [-11.434, 0.896, 22.57], [-13.101, -1.323, 22.57], [-11.984, 4.781, 22.57], [-13.65, 2.561, 22.57], [-15.317, 0.342, 22.57], [-15.867, 4.226, 22.57], [-17.534, 2.006, 22.57]]}, "run_times": ["search of a film's placings with PET-MAD (100 atoms): 55 s on 16 vCPUs (AMD EPYC).", "r²SCAN+rVV10 relaxation of a slab, 5 runs (36 to 100 atoms): 36 to 1,159 s each on 16 vCPUs (AMD EPYC).", "r²SCAN+rVV10 levels of a slab (100 atoms): 65 s on 16 vCPUs (Intel Xeon)."]}